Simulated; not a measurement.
{"formula": "C3H14FInN2O6P2", "space_group": "P-1", "property": "refractive index and optical absorption", "method": {"name": "r²SCAN+rVV10 by independent particles, moved to HSE06's gap, without excitons, local fields, phonons or spin–orbit coupling", "program": "dft", "known_error": "In our tests on 54 crystals with direct gaps over 1.2 eV, it missed the refractive index measured below the gap by 3% on average, while Abbe numbers were about a quarter too high, and absorption near the edge was often only half the measured."}, "notes": ["Local fields would lower the index and the absorption most for light polarised perpendicular to its chains.", "The onsets share the error of HSE06's gap. In our tests on 19 crystals other than halides to which it gave over 6 eV, HSE06 missed the measured gap, mostly an edge of absorption, by 0.65 eV on average, and was usually too narrow.", "Coordinates of k are in the reciprocal axes of the conventional cell.", "The remaining notes are on the crystal's structure and ground state.", "The gap in r²SCAN+rVV10 is typically 20 to 30% too narrow, by our tests."], "values": {"refractive_index_at_long_wavelengths": 1.59, "electronic_permittivity": 2.53, "refractive_index_at_589_nm": 1.6, "refractive_index_at_589_nm_by_polarisation": {"at 41° from b": 1.59, "at 50° from b": 1.6, "at 40° from c": 1.61}, "birefringence_at_long_wavelengths": 0.017, "birefringence_at_589_nm": 0.018, "abbe_number": 70, "onset_of_direct_absorption_at_1_per_μm_eV": 7.01, "onset_above_band_gap_eV": 0.12, "onset_of_direct_absorption_at_10_per_μm_eV": 7.6, "direct_absorption_at_589_nm_per_μm": 0, "efficiency_of_an_ideal_solar_cell_0.5_μm_thick_by_direct_absorption_percent": 0.0}, "structure": {"cell": {"a": 5.422, "b": 10.146, "c": 10.235, "alpha": 113.26, "beta": 95.38, "gamma": 93.35}, "sites": [["N", "2i", 0.107, 0.1236, 0.4288], ["N", "2i", 0.3351, 0.0207, 0.1409], ["H", "2i", -0.0114, 0.1913, 0.2679], ["H", "2i", 0.055, 0.8429, 0.5217], ["H", "2i", 0.057, 0.3986, 0.5113], ["H", "2i", 0.082, 0.0143, 0.3651], ["H", "2i", 0.2378, 0.0253, 0.0514], ["H", "2i", 0.2197, 0.4351, 0.3846], ["H", "2i", 0.2264, 0.5933, 0.7423], ["H", "2i", 0.2505, 0.143, 0.5099], ["H", "2i", 0.2438, 0.9435, 0.1665], ["H", "2i", 0.2929, 0.607, 0.2056], ["H", "2i", 0.3829, 0.3859, 0.5143], ["H", "2i", 0.4244, 0.2423, 0.2167], ["H", "2i", 0.5076, 0.9859, 0.1162], ["H", "2i", 0.4641, 0.8357, 0.664], ["In", "2i", 0.2256, 0.2617, 0.8981], ["C", "2i", 0.1571, 0.2106, 0.343], ["C", "2i", 0.2072, 0.3679, 0.4452], ["C", "2i", 0.3782, 0.1648, 0.2621], ["P", "2i", 0.2106, 0.6107, 0.8845], ["P", "2i", 0.3235, 0.7533, 0.2998], ["O", "2i", 0.0382, 0.3281, 0.0835], ["O", "2i", 0.1197, 0.8261, 0.2434], ["O", "2i", 0.2256, 0.4636, 0.8874], ["O", "2i", 0.2945, 0.7682, 0.4498], ["O", "2i", 0.4163, 0.1838, 0.7094], ["O", "2i", 0.4301, 0.7198, 0.9757], ["F", "2i", 0.1938, 0.0484, 0.8899]], "relaxed_in": "r²SCAN+rVV10", "starting_structure": "a measured one from the Crystallography Open Database"}, "ground_state": {"method": "r²SCAN+rVV10", "program": "dft", "energy_above_hull_meV_per_atom": 59, "magnetic_order": "none"}, "notes_on_the_results": {"notes": ["Every transition is moved up by 1.22 eV, which makes the least direct gap 6.91 eV, as in HSE06. That is also its band gap, to within 0.02 eV.", "The transition across r²SCAN+rVV10's least direct gap, at a point near k = (0, 0.04, −0.19), is forbidden or nearly so: its Kane energy 2|p|²/m is under 0.01 eV. The first transition at that point whose mean Kane energy is 1 eV or more lies 0.39 eV higher.", "Some polarisation reaches 1 per μm at 6.96 eV, and at 7.36 eV all of them do, a spread of 0.39 eV. The first polarisation lies at 18° from a and the last at 20° from b, 84° apart.", "Up to 14 eV, the mean ε₂, smoothed, has peaks of 0.88 at 7.9 eV, 2.1 at 10.2 eV and 2.8 at 12.4 eV."]}, "run_times": {"this_property": ["HSE06 single point with band energies (58 atoms, 12 k-points, bands at 5 k-points): 2.0 min on 16 vCPUs (Intel Xeon).", "r²SCAN+rVV10 single point with independent-particle optics, 2 runs (58 atoms, 45 k-points): 38 s (1 k-point for the optics, 97 empty bands) and 11 min (139 empty bands) on 16 vCPUs (AMD EPYC).", "Together these used 3.7 vCPU-hours."]}}